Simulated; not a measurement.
{"formula": "NaRuBr6", "space_group": "P4_2/m", "property": "effective masses", "method": {"name": "r²SCAN+rVV10 without spin–orbit coupling or phonons, as the bare bands' conductivity masses, averaged over each edge's carriers at 300 K", "program": "The DFT code and BoltzTraP2 26.3.1"}, "notes": ["A carrier's mass is the harmonic mean over directions.", "The distance to the next band is the least at one k-point, among the states within 0.1 eV of the edge.", "The masses are averaged over magnetic domains.", "The moments are held in their order, which a real crystal may have lost at 300 K. Another order, even of nearly the same energy, can halve or double a heavy mass.", "The remaining notes are on the crystal's structure and ground state.", "Without a U, the gap in r²SCAN+rVV10 of a compound with moments on an open d shell can be several times too narrow.", "r²SCAN+rVV10 can choose the wrong magnetic order, or give one to a crystal that really has none."], "caution": "Some of these results are doubtful; see the notes after them.", "structure": {"cell": {"a": 6.399, "c": 11.134}, "sites": [["Na", "2e", 0, 0, 0.25], ["Ru", "2c", 0, 0.5, 0], ["Br", "4j", 0.2184, 0.1826, 0], ["Br", "8k", 0.2323, 0.6492, 0.1556]], "relaxed_in": "r²SCAN+rVV10", "starting_structure": "a calculated one, made by putting other elements into a structure from the Materials Project or the Crystallography Open Database and relaxing it with the learned potential PET-OMat"}, "values": {"electron_mass_mₑ": 4.6, "electron_masses_by_direction_mₑ": {"in the ab plane": 6.1, "along c": 3.1}, "electron_density_of_states_mass_mₑ": 4.9, "effective_density_of_conduction_states_at_300_K_per_cm3": 2.7e+20, "distance_to_the_next_conduction_band_of_its_spin_eV": 0.0, "hole_mass_mₑ": 5.2, "hole_masses_by_direction_mₑ": {"in the ab plane": 8.7, "along c": 2.8}, "hole_density_of_states_mass_mₑ": 4.6, "effective_density_of_valence_states_at_300_K_per_cm3": 2.5e+20, "distance_to_the_next_valence_band_of_its_spin_eV": 0.0}, "ground_state": {"method": "r²SCAN+rVV10", "program": "dft", "energy_above_hull_meV_per_atom": 23, "magnetic_order": "antiferromagnetic"}, "notes_on_the_results": {"notes": ["The gap of these bands, 0.53 eV, is well under HSE06's, 1.09, so their edges may be other states than the real ones, or have other shapes.", "The magnetic cell is twice as large as the crystal's primitive cell. That folds the bands, so the next band can be the same one, brought from another wavevector.", "The remaining notes are on the crystal's structure and ground state.", "The ground state leaves out spin–orbit coupling, which is strong on Ru, and can change or remove the moments, and with them the order and any gap."], "on_the_method": {"known_error": "We have no test on magnets or on bands as narrow as its electrons' and holes', whose masses depend strongly on the functional, and whose real carriers often hop as small polarons."}}, "run_times": {"this_property": ["r²SCAN+rVV10 single point with band energies, 8 runs (32 atoms, 48 k-points, spin-polarised): from 60 s (bands at 45 k-points) to 5.1 min (bands at 160 k-points) on 16 vCPUs (Intel Xeon), summing to 27 min.", "BoltzTraP2, band interpolation and Boltzmann transport (32 atoms, 38 bands, 421 irreducible k-points): 17 s on 4 vCPUs (Intel Xeon).", "Together these used 7.1 vCPU-hours."]}}